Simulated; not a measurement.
{"formula": "Dy2S3", "space_group": "Pnma", "property": "relaxed structure and ground state", "method": {"name": "MS2", "program": "VASP 6.6.1", "in_general": "The crystal is relaxed with density functional theory in VASP, a plane-wave PAW code, using MS2, a meta-GGA functional, with spin. DFT starts from a learned potential's guess (PET-MAD or PET-OMat) where that lies near the starting structure, and from the starting structure too where the guess goes far. A few collinear magnetic orders are tried wherever a moment survives, and the relaxation keeps the starting symmetry unless such an order lowers it. All this is at 0 K, for perfectly ordered crystals, without zero-point energy, spin–orbit coupling, a Hubbard U or long-range dispersion forces. VASP gives the energies, forces and stresses, and our own optimiser moves the atoms and the cell, with the stress corrected for the finite cutoff. In our tests, runs on one structure settled in states up to 0.17 eV per atom apart, and volumes were up to 8% too small.", "caveats": ["Holding 4f in the core can leave false steps in formation energy against La and Lu, which keep it in the valence. We haven't measured them in MS2. A frozen 4f shell overstates the lanthanides' contraction. In our r²SCAN tests against measured cells, insulators' volumes were typically 2% too large with Pr or Nd and 1 to 2% too small with Dy to Tm, against 0.5% too large with Y, La or Lu.", "Our PAW files hold the 4f electrons of Dy in the core, as those of a trivalent ion, so its 4f moments and levels are left out unless a method treats that shell by name."]}, "notes": ["Dy is calculated as trivalent, with its 4f electrons held in the core, so their moment and levels are left out.", "Holding 4f in the core can leave false steps in formation energy against La and Lu, which keep it in the valence. We haven't measured them in MS2. A frozen 4f shell overstates the lanthanides' contraction. In our r²SCAN tests against measured cells, insulators' volumes were typically 2% too large with Pr or Nd and 1 to 2% too small with Dy to Tm, against 0.5% too large with Y, La or Lu."], "values": {"volume_Å3_per_atom": 21.12, "density_g_per_cm3": 6.62, "formation_energy_eV_per_atom": -2.219, "band_gap_eV": 0.93, "least_direct_gap_eV": 0.93, "magnetic_order_without_4f_moments": "none"}, "structure": {"cell": {"a": 7.251, "b": 3.853, "c": 15.117}, "sites": [["Dy", "4c", 0.141, 0.25, 0.2042], ["Dy", "4c", 0.2658, 0.25, 0.9568], ["S", "4c", 0.0099, 0.25, 0.3923], ["S", "4c", 0.1507, 0.25, 0.7816], ["S", "4c", 0.377, 0.25, 0.5678]], "relaxed_in": "MS2", "starting_structure": "a measured one from the Crystallography Open Database", "before_relaxation": {"space_group": "Pnma", "cell": {"a": 7.284, "b": 3.881, "c": 15.143}, "sites": [["Dy", "4c", 0.1406, 0.25, 0.2043], ["Dy", "4c", 0.2669, 0.25, 0.9571], ["S", "4c", 0.0093, 0.25, 0.3921], ["S", "4c", 0.1499, 0.25, 0.7816], ["S", "4c", 0.3754, 0.25, 0.567]]}}, "measured": ["Measured at an unlisted temperature: a = 7.284 Å, b = 3.881 Å and c = 15.143 Å (Meetsma et al., Acta Crystallographica C, 1991; COD 2000171). The relaxed volume is 1.3% smaller. In the measured cell, the relaxed fractional coordinates put every atom within 0.02 Å of its measured place."], "notes_on_the_results": {"notes": ["Relaxed Dy₂S₃: space group Pnma, 20 atoms in the primitive cell, 21.12 Å³ per atom, 6.62 g/cm³", "Neighbours: Dy1 has 8 S at 2.71 to 3.05 Å. Dy2 has 7 S at 2.70 to 2.89 Å. S1 has 5 Dy at 2.70 to 3.05 Å. S2 has 5 Dy (2 at 2.71, 1 at 2.78 and 2 at 2.87 Å). S3 has 5 Dy (2 at 2.76, 2 at 2.83 and 1 at 2.84 Å). The shortest Dy–Dy distance is 3.85 Å.", "Formation energy: −2.219 eV per atom, from hcp Dy (space group P6_3/mmc) and orthorhombic S₈ (space group Fddd).", "Magnetism: no moments survive from a start with parallel spins. Dy's 4f moment is left out, since its 4f electrons are held in the core.", "Band gap (MS2): 0.93 eV, direct, at Γ. The valence bands are as high at a point near k = (0.42, 0, 0), to within 0.01 eV. Here k is in the reciprocal axes of the conventional cell."]}, "run_times": {"this_calculation": ["The learned potential PET-OMat, first guess at the structure, which DFT may not use (20 atoms): 9 s on 4 vCPUs (Intel Xeon).", "VASP, MS2 single point (20 atoms, 12 k-points, spin-polarised, light settings): 5.1 min on 4 vCPUs (AMD EPYC).", "VASP, MS2 single point, 2 runs (20 atoms): 2.3 min (60 k-points) and 3.0 min (64 k-points) on 16 vCPUs (AMD EPYC).", "The learned potential PET-OMat, finite-difference Hessian to precondition DFT's relaxation (20 atoms): 13 s on 4 vCPUs (AMD EPYC).", "VASP, MS2 relaxation (20 atoms, 24 k-points, 3 steps): 5.5 min on 16 vCPUs (AMD EPYC).", "VASP, MS2 single point with band energies (20 atoms, 48 k-points, bands at 114 k-points): 14 min on 16 vCPUs (AMD EPYC).", "Together these used 6.9 vCPU-hours."]}}